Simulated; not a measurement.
{"material": "amorphous SiO₂/largely crystalline HfO₂ with an oxide layer of 50% P and 50% Zr", "family": "dipole layers between amorphous silica and largely crystalline hafnia", "design": {"dopant": "Zr", "codopant": "P", "share": 50}, "added_cations_1e14_per_cm2": {"P": 3.63, "Zr": 3.63}, "method": "Learned potentials made this structure. NEP89 quenched the two films, and PET-MAD relaxed them, and then, with every mass set to 25 u, melted the middle of the stack at 5000 K, held it at 3200 K for 4.5 ps, cooled it to 1400 K in 9 ps and then to 100 K, and relaxed it. r²SCAN at 500 eV (PAW, Γ point, dipole correction) then relaxed it for up to 12 steps, towards 0.12 eV/Å. Atoms tagged 0 stayed where the potentials put them, and those tagged 2 moved as one body. The undoped stacks' and crystalline oxides' values were calculated beforehand in the DFT code, with the same PAW files. A threshold shift is the vacuum step of a blank, which is the same stack with a layer of HfO₂, less this stack's. In trials with P alone, no chain of bonds joined the silica to the hafnia in 3 of 16 cells. The shift of such a cell is that of two separate faces with the oxide between them, and not of a bonded gate stack.", "check_against_measurements": "This method missed its check: for six elements, differences between mean shifts were 0.32 V off, where 0.25 was allowed and predicting no change gives 0.44. That supports a large change's direction, and not its size. The other quantities are unchecked. No measured shift was compared for P. No measured shift was compared for Zr.", "limits": "There is no silicon channel, gate metal or fixed charge, and the layer was put at the interface by hand. The potentials have no explicit long-range electrostatics. PET-MAD's energies favour large dipoles more than r²SCAN's do, so it probably exaggerates differences between layers. The slab's free faces can set its gap. The melt's height is fixed by an assumed volume for each oxide, which the added thickness mostly repeats.", "note": "This is one small glass. Its step scatters from glass to glass by 0.6 to 1.2 V, depending on the layer, so only the mean of many is a prediction. A state's shares are as the DFT code divides it among the atoms, and another division would give other shares.", "zero_of_the_shifts": "The blank only adds HfO₂ to HfO₂, which should shift nothing, yet its vacuum step lies 0.26 ± 0.05 V from that of the stack with no layer, for an unknown cause. So the zero of these shifts is unsure by about that much, and those from the blank were mostly more negative than the measured ones.", "threshold_shift_of_all_cells_V": {"mean": -0.347, "standard_error": 0.082, "cells": 127, "mean_from_the_stack_with_no_layer": -0.082}, "r2SCAN": {"vacuum_step_hafnia_less_silica_eV": -2.277, "slab_gap_eV": 3.11, "highest_filled_state_shares": {"Si": 0.04, "O": 0.96, "Hf": 0.0, "Zr": 0.0, "P": 0.0}, "lowest_empty_state_shares": {"Si": 0.0, "O": 0.52, "Hf": 0.48, "Zr": 0.0, "P": 0.0}, "threshold_shift_V": 1.117, "largest_force_left_eV_per_angstrom": 0.075, "dopants": {"P": {"effective_coordination_number": 3.96, "oxygen_bond_angstrom": 1.538, "share_of_its_oxygens_on_Si": 0.06, "share_of_its_oxygens_on_Hf": 0.62}, "Zr": {"effective_coordination_number": 4.63, "oxygen_bond_angstrom": 2.035, "share_of_its_oxygens_on_Si": 0.47, "share_of_its_oxygens_on_Hf": 0.32}}, "Si_O_Si_bridges": 43, "oxygens_on_one_Si": 10, "O_O_bonds": 0}, "structure_from_the_learned_potentials": {"cell_angstrom": [10.5, 10.5, 30.0], "elements": "Si Si O O Si O Si O Si Si O O O O O O Si O O Si O O Si O O O O O Si O O O O Si O O Si Si O O Si O Si Si O O Si Si O O O O O O Si O O O O O O O Si O O Si O Si Si O O Si O O O O O O Hf O Hf O O O Hf O O O O O O O Hf O O Hf O O O Hf O Hf Hf Hf Hf O Hf O Hf Hf O Hf O O O O O Hf O O Hf Hf O O Hf Hf O O O O O O O O O Hf Hf O O O Hf O Hf Hf Zr P P O O Zr O O O O O O O P O O O P O Zr O O O O Zr O", "tags": "01010000111000011101111001001111111001100001110001010110001110011110111022211112211121111122122211112122122121122121211221212111121112221121111211111111111111111111111111", "positions_angstrom": [[4.026, 0.804, 6.079], [7.913, 4.45, 11.156], [7.85, 9.579, 5.233], [8.021, 5.431, 9.845], [6.425, 9.243, 5.99], [7.815, 1.216, 8.446], [9.622, 6.257, 5.908], [5.628, 2.714, 8.726], [1.756, 5.536, 13.163], [1.362, 1.593, 10.912], [1.102, 4.064, 13.25], [0.784, 2.546, 5.388], [5.471, 4.987, 5.439], [0.204, 5.222, 5.207], [9.85, 6.064, 7.526], [3.03, 5.674, 14.138], [6.837, 1.975, 9.547], [2.0, 9.648, 9.206], [6.724, 6.075, 7.5], [6.716, 6.09, 9.122], [0.47, 4.609, 9.891], [3.253, 4.098, 9.958], [10.286, 3.371, 12.595], [9.876, 7.841, 5.561], [8.093, 5.905, 5.398], [2.74, 9.431, 11.746], [2.8, 4.302, 5.327], [1.184, 4.244, 7.4], [4.264, 5.923, 15.122], [4.713, 0.329, 12.783], [1.803, 6.227, 8.898], [2.016, 1.804, 9.428], [6.078, 0.947, 10.536], [4.608, 4.01, 9.032], [5.495, 5.188, 9.661], [3.598, 0.368, 7.612], [8.024, 10.09, 8.356], [2.047, 5.198, 10.16], [0.607, 6.543, 13.71], [4.524, 2.376, 5.922], [1.084, 0.961, 5.691], [5.212, 10.276, 5.606], [9.383, 9.387, 5.802], [7.396, 8.451, 10.755], [8.559, 6.789, 14.086], [2.597, 1.584, 11.956], [1.238, 4.073, 5.788], [2.177, 0.593, 8.401], [4.113, 4.438, 7.58], [2.505, 0.138, 14.132], [6.049, 7.687, 5.592], [2.216, 5.811, 11.635], [2.629, 0.649, 5.21], [6.509, 7.564, 9.731], [6.122, 0.316, 12.031], [6.734, 9.429, 7.592], [9.28, 9.691, 7.408], [1.032, 0.646, 7.278], [7.683, 2.988, 10.481], [0.26, 2.652, 11.255], [0.549, 8.14, 11.213], [10.432, 10.447, 5.109], [4.257, 4.004, 6.022], [6.491, 9.259, 11.813], [9.243, 4.517, 12.1], [1.457, 9.353, 10.719], [8.225, 9.504, 9.829], [0.467, 5.274, 8.42], [3.136, 0.216, 12.646], [1.229, 6.97, 16.628], [0.567, 0.193, 10.996], [6.55, 6.152, 5.905], [5.535, 9.797, 24.079], [8.0, 8.378, 22.736], [2.985, 9.921, 24.192], [9.058, 5.126, 19.055], [1.683, 4.451, 18.181], [0.101, 0.928, 22.104], [5.524, 5.266, 19.966], [0.008, 9.949, 24.235], [9.836, 1.374, 23.882], [2.098, 9.993, 20.55], [0.335, 8.208, 22.235], [4.874, 2.984, 19.893], [9.603, 4.712, 23.749], [3.842, 6.252, 16.619], [7.354, 10.49, 20.59], [8.581, 8.407, 19.688], [7.691, 2.214, 19.184], [0.338, 4.913, 22.057], [3.096, 6.578, 24.12], [8.024, 4.526, 22.565], [5.938, 1.343, 19.679], [0.6, 3.037, 24.029], [8.469, 6.404, 24.21], [6.756, 9.982, 22.509], [1.238, 1.947, 16.262], [4.158, 3.446, 17.154], [5.428, 5.037, 22.056], [2.627, 6.29, 18.175], [5.564, 1.322, 22.273], [3.703, 8.677, 20.333], [4.239, 8.261, 23.63], [1.929, 3.033, 22.503], [9.149, 1.248, 20.381], [2.752, 8.288, 22.216], [1.641, 9.984, 22.586], [8.107, 4.794, 15.683], [4.291, 1.074, 23.883], [1.521, 10.194, 18.66], [2.576, 8.286, 18.733], [9.662, 8.053, 23.787], [0.409, 6.464, 24.091], [5.341, 8.477, 21.853], [2.83, 4.826, 22.275], [1.803, 2.985, 20.441], [5.817, 1.765, 24.891], [7.979, 3.784, 17.608], [10.336, 8.44, 15.285], [8.687, 2.984, 24.591], [6.965, 6.353, 22.692], [0.24, 4.304, 19.818], [8.075, 0.894, 23.161], [6.517, 4.79, 18.376], [4.359, 4.962, 23.784], [6.641, 8.468, 19.629], [4.636, 9.938, 16.216], [10.095, 3.097, 18.007], [9.182, 2.086, 16.113], [3.516, 3.038, 23.953], [9.611, 3.011, 20.869], [0.895, 6.362, 19.763], [4.446, 2.057, 15.174], [5.588, 6.79, 24.066], [2.769, 1.17, 22.361], [1.723, 6.488, 22.522], [9.828, 6.029, 15.475], [10.38, 0.606, 19.104], [6.048, 4.317, 24.571], [9.04, 6.81, 17.051], [3.078, 3.129, 18.88], [6.968, 6.633, 20.671], [9.657, 7.068, 18.855], [6.877, 2.831, 23.651], [7.008, 5.575, 14.095], [0.0, 2.799, 16.505], [0.731, 8.444, 16.477], [9.313, 9.886, 13.416], [3.593, 5.132, 19.516], [8.486, 0.874, 14.334], [5.462, 6.781, 14.485], [5.866, 0.841, 17.772], [8.393, 7.562, 11.619], [7.098, 1.147, 12.996], [2.836, 1.131, 18.159], [0.072, 8.773, 17.858], [6.498, 8.938, 17.669], [5.098, 3.156, 16.004], [6.525, 2.864, 16.379], [7.101, 10.449, 15.748], [1.818, 9.553, 16.516], [6.049, 10.145, 16.795], [9.597, 2.345, 13.587], [3.036, 0.734, 15.885], [6.784, 4.839, 12.271], [5.009, 9.988, 19.804], [4.891, 7.248, 19.449], [0.174, 4.183, 15.847], [9.839, 8.08, 12.845], [5.165, 4.456, 15.1]]}, "structure_after_r2SCAN": {"cell_angstrom": [10.5, 10.5, 30.0], "elements": "Si Si O O Si O Si O Si Si O O O O O O Si O O Si O O Si O O O O O Si O O O O Si O O Si Si O O Si O Si Si O O Si Si O O O O O O Si O O O O O O O Si O O Si O Si Si O O Si O O O O O O Hf O Hf O O O Hf O O O O O O O Hf O O Hf O O O Hf O Hf Hf Hf Hf O Hf O Hf Hf O Hf O O O O O Hf O O Hf Hf O O Hf Hf O O O O O O O O O Hf Hf O O O Hf O Hf Hf Zr P P O O Zr O O O O O O O P O O O P O Zr O O O O Zr O", "tags": "01010000111000011101111001001111111001100001110001010110001110011110111022211112211121111122122211112122122121122121211221212111121112221121111211111111111111111111111111", "positions_angstrom": [[4.026, 0.804, 6.079], [7.929, 4.431, 11.14], [7.85, 9.579, 5.233], [8.039, 5.417, 9.84], [6.425, 9.243, 5.99], [7.815, 1.216, 8.446], [9.622, 6.257, 5.908], [5.628, 2.714, 8.726], [1.818, 5.401, 13.164], [1.331, 1.531, 10.934], [1.115, 3.951, 13.238], [0.784, 2.546, 5.388], [5.471, 4.987, 5.439], [0.204, 5.222, 5.207], [9.85, 6.064, 7.526], [3.11, 5.459, 14.134], [6.84, 1.972, 9.537], [1.999, 9.627, 9.183], [6.724, 6.075, 7.5], [6.727, 6.082, 9.118], [0.476, 4.569, 9.885], [3.261, 4.059, 9.948], [10.274, 3.3, 12.589], [9.876, 7.841, 5.561], [8.093, 5.905, 5.398], [2.839, 9.437, 11.677], [2.8, 4.302, 5.327], [1.184, 4.244, 7.4], [4.349, 5.734, 15.103], [4.745, 0.395, 12.757], [1.802, 6.215, 8.921], [2.011, 1.765, 9.471], [6.114, 0.939, 10.542], [4.615, 4.007, 9.025], [5.502, 5.186, 9.658], [3.598, 0.368, 7.612], [8.024, 10.09, 8.356], [2.054, 5.152, 10.152], [0.701, 6.418, 13.747], [4.524, 2.376, 5.922], [1.084, 0.961, 5.691], [5.212, 10.276, 5.606], [9.383, 9.387, 5.802], [7.437, 8.443, 10.766], [8.66, 6.682, 14.114], [2.525, 1.559, 12.029], [1.238, 4.073, 5.788], [2.177, 0.593, 8.401], [4.113, 4.438, 7.58], [2.595, -0.012, 14.129], [6.049, 7.687, 5.592], [2.248, 5.722, 11.646], [2.629, 0.649, 5.21], [6.548, 7.545, 9.759], [6.164, 0.301, 12.029], [6.734, 9.429, 7.592], [9.28, 9.691, 7.408], [1.032, 0.646, 7.278], [7.697, 2.973, 10.474], [0.183, 2.56, 11.24], [0.668, 8.068, 11.269], [10.432, 10.447, 5.109], [4.257, 4.004, 6.022], [6.508, 9.238, 11.82], [9.247, 4.472, 12.119], [1.52, 9.299, 10.703], [8.239, 9.504, 9.832], [0.467, 5.274, 8.42], [3.176, 0.196, 12.627], [1.301, 6.76, 16.74], [0.591, 0.104, 11.026], [6.55, 6.152, 5.905], [5.768, 9.572, 24.119], [8.234, 8.152, 22.776], [3.219, 9.695, 24.232], [9.301, 4.917, 18.983], [1.873, 4.208, 18.226], [0.344, 0.73, 22.156], [5.733, 5.038, 20.008], [0.242, 9.723, 24.275], [10.07, 1.148, 23.922], [2.346, 9.775, 20.594], [0.567, 7.982, 22.282], [5.062, 2.743, 19.951], [9.837, 4.486, 23.79], [3.938, 6.065, 16.605], [7.556, 10.219, 20.615], [8.799, 8.132, 19.713], [7.892, 1.966, 19.23], [0.563, 4.688, 22.099], [3.33, 6.353, 24.16], [8.258, 4.3, 22.606], [6.138, 1.116, 19.71], [0.834, 2.812, 24.069], [8.703, 6.178, 24.25], [6.99, 9.757, 22.549], [1.363, 1.739, 16.242], [4.371, 3.333, 17.23], [5.666, 4.783, 22.102], [2.793, 6.055, 18.206], [5.798, 1.096, 22.314], [3.934, 8.432, 20.366], [4.473, 8.035, 23.671], [2.163, 2.808, 22.543], [9.344, 1.029, 20.425], [2.986, 8.062, 22.256], [1.875, 9.758, 22.626], [8.221, 4.656, 15.683], [4.525, 0.848, 23.923], [1.748, 9.969, 18.712], [2.771, 8.046, 18.791], [9.895, 7.827, 23.827], [0.643, 6.238, 24.131], [5.561, 8.27, 21.903], [3.064, 4.6, 22.316], [2.015, 2.783, 20.493], [6.051, 1.539, 24.931], [8.18, 3.565, 17.587], [10.53, 8.295, 15.314], [8.921, 2.758, 24.631], [7.199, 6.127, 22.733], [0.433, 4.085, 19.854], [8.309, 0.668, 23.201], [6.731, 4.518, 18.439], [4.593, 4.736, 23.825], [6.864, 8.252, 19.624], [4.801, 9.745, 16.223], [10.29, 2.817, 18.073], [9.299, 1.924, 16.171], [3.749, 2.812, 23.994], [9.796, 2.797, 20.901], [1.097, 6.134, 19.797], [4.545, 1.899, 15.257], [5.822, 6.564, 24.107], [3.003, 0.944, 22.402], [1.956, 6.262, 22.562], [9.924, 5.874, 15.489], [10.632, 0.384, 19.22], [6.281, 4.091, 24.611], [9.133, 6.705, 17.042], [3.279, 2.91, 18.921], [7.173, 6.404, 20.72], [9.888, 6.864, 18.806], [7.11, 2.605, 23.692], [7.105, 5.474, 14.093], [0.15, 2.599, 16.551], [0.898, 8.263, 16.517], [9.437, 9.794, 13.469], [3.81, 4.928, 19.529], [8.562, 0.772, 14.348], [5.53, 6.628, 14.484], [6.026, 0.655, 17.798], [8.457, 7.572, 11.636], [7.167, 1.069, 13.023], [3.0, 0.944, 18.154], [0.242, 8.647, 17.882], [6.673, 8.758, 17.678], [5.243, 3.006, 16.04], [6.68, 2.689, 16.36], [7.254, 10.279, 15.766], [2.053, 9.297, 16.552], [6.206, 9.966, 16.811], [9.608, 2.307, 13.631], [3.174, 0.516, 15.88], [6.802, 4.821, 12.256], [5.216, 9.759, 19.831], [5.128, 7.03, 19.493], [0.274, 4.015, 15.954], [9.928, 7.985, 12.866], [5.274, 4.284, 15.105]]}, "run_times": ["melt and quench of 2 cells with the learned potential PET-MAD, 64 runs (170 atoms): 2,089 to 5,265 s each on 4 vCPUs (AMD EPYC, Intel Xeon).", "r²SCAN relaxation, 128 runs (170 atoms): 126 to 1,198 s each on 16 vCPUs (AMD EPYC, Intel Xeon).", "HSE06 single point, 4 runs (170 atoms): 763 to 935 s each on 16 vCPUs (Intel Xeon)."]}